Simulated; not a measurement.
{"formula": "Ca4Au2Bi5", "space_group": "P2/m", "property": "electric field gradients and quadrupole couplings", "method": {"name": "r²SCAN+rVV10", "program": "dft", "known_error": "These runs use's own PAW data, which differ from the ground state's."}, "notes": ["Spin–orbit coupling is left out, which can move the gradients at and beside Au and Bi. In our tests it moved some heavy elements' by next to nothing, and Bi's in Bi₂Se₃ by over half."], "caution": "Some of these results are doubtful; see the notes after them.", "values": {"sites": {"Ca1": {"Vzz_1e21_V_per_m2": -0.63, "asymmetry": 0.78, "isotope": "43Ca", "quadrupole_coupling_size_MHz": 0.617, "highest_NQR_line_MHz": 0.124}, "Ca2": {"Vzz_1e21_V_per_m2": 0.45, "asymmetry": 0.74, "isotope": "43Ca", "quadrupole_coupling_size_MHz": 0.446, "highest_NQR_line_MHz": 0.09}, "Au": {"Vzz_1e21_V_per_m2": 30.5, "asymmetry": 0.59, "isotope": "197Au", "quadrupole_coupling_size_MHz": 403, "highest_NQR_line_MHz": 213}, "Bi1": {"Vzz_1e21_V_per_m2": 59.9, "asymmetry": 0.33, "Vzz_axis": "at 42° to its shortest bond (to Bi)", "isotope": "209Bi", "quadrupole_coupling_size_MHz": 611, "highest_NQR_line_MHz": 101}, "Bi2": {"Vzz_1e21_V_per_m2": -30.9, "asymmetry": 0.33, "Vzz_axis": "at 55° to its shortest bond (to Au)", "isotope": "209Bi", "quadrupole_coupling_size_MHz": 315, "highest_NQR_line_MHz": 52.1}, "Bi3": {"Vzz_1e21_V_per_m2": -60.1, "asymmetry": 0.19, "Vzz_axis": "at 77° to its shortest bond (to Au)", "isotope": "209Bi", "quadrupole_coupling_size_MHz": 613, "highest_NQR_line_MHz": 102}}}, "structure": {"cell": {"a": 8.356, "b": 3.585, "c": 10.242, "beta": 90.69}, "sites": [["Ca", "2m", 0.2584, 0, 0.5741], ["Ca", "2m", 0.3196, 0, 0.1263], ["Au", "2n", 0.4259, 0.5, 0.3775], ["Bi", "1b", 0, 0.5, 0], ["Bi", "2n", 0.0767, 0.5, 0.3213], ["Bi", "2n", 0.3426, 0.5, 0.8391]], "relaxed_in": "r²SCAN+rVV10", "starting_structure": "a calculated one from the Alexandria database"}, "ground_state": {"method": "r²SCAN+rVV10", "program": "dft", "energy_above_hull_meV_per_atom": 100, "magnetic_order": "none"}, "notes_on_the_results": {"notes": ["The gradients are for atoms at rest. Vzz is the tensor's principal value of largest size. A coupling is the size of eQVzz/h, for the isotope's tabulated quadrupole moment Q (Stone, IAEA, INDC(NDS)-0833, 2021, and for Bi arXiv:2503.19488). A site's number counts its element's sites in the structure's order.", "At Bi2, a coarser mesh of k-points changes the gradient by 9%.", "By Löwdin's projections in the DFT code, Bi1's p orbital along the axis of Vzz holds 0.86 electrons, and the two across it 1.18 each on average; Bi2's p orbital along the axis of Vzz holds 1.30 electrons, and the two across it 1.15 each on average; Bi3's p orbital along the axis of Vzz holds 1.40 electrons, and the two across it 1.14 each on average. These counts move charge from anions to cations, so they compare only between sites with like neighbours, and to about 0.03 electron. In our tests such counts followed large changes of a gradient, but not always those of about 10%.", "The gradient at Au is less sure than the known error says. Those of linear gold(I) were 11 to 38% too small, and those of square-planar gold(III) up to 1.9 mm/s off, most of all where the measured one is near zero.", "At Ca1, Ca2 and Au, a coarser mesh of k-points may change the gradient by up to a quarter, or by 0.04 × 10²¹ V/m² where it is small."]}, "run_times": {"this_property": ["r²SCAN+rVV10 single point with electric field gradients (11 atoms, 600 k-points): 1.7 min on 4 vCPUs (Intel Xeon).", "r²SCAN+rVV10 single point with electric field gradients on a coarser k-mesh as a check (11 atoms, 280 k-points): 53 s on 4 vCPUs (Intel Xeon).", "r²SCAN+rVV10 single point (11 atoms, 280 k-points): 45 s on 16 vCPUs (Intel Xeon).", "Together these used 22 vCPU-minutes."]}}